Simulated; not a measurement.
{"material": "ScGa₃ on AlSb(001)", "family": "metallic compounds on III–V and II–VI semiconductors", "design": {"semiconductor": "AlSb", "face": "(001)", "contact": "ScGa3"}, "name": "ScGa₃ on AlSb(001)", "semiconductor": "AlSb", "semiconductor_face": "(001)", "contact": "ScGa3", "contact_structure": "relaxed from COD 1523115", "contact_space_group": "Pm-3m", "spin": "none, so any magnetic order is left out", "terminating_element": null, "segregated_element": null, "method": "Periodic cells of alternating semiconductor and contact, each with two interfaces and its own orientation of the contact, which takes the strain. The learned potential PET-MAD chose each cell's endings and arrangement. Our DFT code then relaxed all but the semiconductor's middle in r²SCAN (PAW, 480 eV). A barrier joins r²SCAN's Fermi level to the bulk's HSE06 band edges through the electrostatic potential in that middle, with spin–orbit coupling in the valence edge. It and the interface energy are means of the cell's two interfaces. The interface energy is against the bulk semiconductor and the strained contact, whose strain energy is the learned potential's, at the chemical potentials given, which are in the middle of any range that is left free, and against the pure element for any added atoms. That with no reservoir has each cell at the potentials that favour it least, of those that the two crystals allow. A relaxation has settled once its forces are under 0.12 eV/Å and the next step promises under 0.03 eV, or once they are under 0.35 eV/Å and two steps have gained under 0.03 eV.", "check_against_measurements": {"summary": "This method failed its comparison with measurements on such contacts. Against 47 published barriers of cleanly laid contacts on III–V crystals, nearly all pure metals and two on an antimony-covered face, it was 0.30 eV off (root mean square), and 0.19 eV too low on average. The difference between two contacts on one crystal was 0.22 eV off, which is worse than the 0.17 eV of predicting none, though the difference between two semiconductors under one metal did beat that. These compounds, the ordered alloys and interface energies are unchecked. So these values are this method's, and aren't known to be a real contact's.", "properties": {}}, "notes": ["with one cell, the barrier is that of the arrangement found, and another search could give a different one", "every interface is clean and at 0 K; the search lets the outer 3 to 4 Å of each crystal mix, which for a reactive metal can take up most or all of the contact, as that may be only 11 Å thick", "the search is short and can miss the lowest arrangement, and the barriers have no image lowering or band bending", "the k-mesh is shifted to leave out the zone's centre, so states at a band's very edge aren't sampled; a negative barrier means that the Fermi level lies in the band, and its size is rough", "VASP supplied the band edges' small steps from the k-mesh to the true extrema, and the spin–orbit shift"], "caution": "Some of these results are doubtful; see the notes after them.", "electron_barrier_eV": 1.16, "hole_barrier_eV": 0.41, "hse06_band_gap_eV": 1.57, "interface_energy_J_per_m2": 0.39, "interface_energy_with_no_reservoir_J_per_m2": 1.16, "values_are": "means over the cells", "cells_without_a_result": 0, "barrier_standard_error_eV": 0.14, "barrier_standard_error_is": "from the 0.14 eV by which such a contact's cells usually scatter", "chemical_potentials_against_the_elements_eV": {"Al": -0.27, "Sb": -0.27, "Sc": -1.04, "Ga": -0.35}, "cells": [{"contact_face": "(100)", "contact_strains_percent": [-4.0, -4.0], "area_angstrom2": 76.4, "formula": "Al32Ga48Sb36Sc22", "electron_barrier_eV": 1.16, "hole_barrier_eV": 0.41, "interface_energy_J_per_m2": 0.39, "k_mesh": [4, 4, 1], "largest_force_eV_per_angstrom": 0.07, "relaxation_settled": true, "thickest_mixed_layer_angstrom": 0.9, "contact_atoms": 70, "contact_atoms_over_3.6_angstrom_from_the_semiconductors": 50, "structure_from_the_learned_potential": {"lattice_angstrom": [[8.74, 0.0, 0.0], [0.0, 8.74, 0.0], [-2.609, -3.467, 41.899]], "species": ["Ga", "Ga", "Ga", "Ga", "Ga", "Ga", "Ga", "Ga", "Ga", "Ga", "Ga", "Ga", "Sc", "Sc", "Ga", "Ga", "Sc", "Sc", "Sc", "Sb", "Sb", "Sb", "Al", "Sc", "Sb", "Al", "Al", "Al", "Sb", "Sb", "Sb", "Sb", "Al", "Al", "Al", "Al", "Sb", "Sb", "Sb", "Sb", "Al", "Al", "Al", "Al", "Sb", "Sb", "Sb", "Sb", "Al", "Al", "Al", "Al", "Sb", "Sb", "Sb", "Sb", "Al", "Al", "Al", "Al", "Sb", "Sb", "Sb", "Sb", "Al", "Al", "Al", "Al", "Sb", "Sb", "Sb", "Sb", "Al", "Al", "Al", "Al", "Sb", "Sb", "Sb", "Sb", "Al", "Al", "Al", "Sb", "Al", "Sc", "Sb", "Sb", "Sb", "Sc", "Sc", "Sc", "Ga", "Sc", "Sc", "Ga", "Ga", "Ga", "Ga", "Ga", "Ga", "Ga", "Ga", "Ga", "Ga", "Ga", "Ga", "Ga", "Sc", "Sc", "Sc", "Sc", "Sc", "Ga", "Ga", "Ga", "Ga", "Ga", "Ga", "Ga", "Ga", "Ga", "Ga", "Ga", "Ga", "Ga", "Ga", "Ga", "Sc", "Sc", "Sc", "Sc", "Sc", "Ga", "Ga", "Ga", "Ga", "Ga"], "cartesian_positions_angstrom": [[6.533, 2.798, -17.534], [2.976, 1.077, -17.537], [3.878, 3.727, -17.533], [7.435, 5.483, -17.531], [1.264, 4.63, -17.537], [5.604, 0.174, -17.5], [0.383, 1.931, -17.486], [8.266, 8.029, -17.463], [2.079, 7.178, -17.453], [4.723, 6.334, -17.454], [5.697, 4.537, -15.654], [2.142, 2.801, -15.59], [4.746, 1.956, -15.463], [8.344, 3.776, -15.447], [3.816, 8.065, -15.447], [7.312, 1.019, -15.379], [6.568, 7.123, -15.326], [2.886, 5.451, -15.285], [1.158, 0.12, -15.245], [0.313, 6.27, -13.782], [4.562, 6.563, -12.984], [8.617, 2.151, -12.96], [6.065, 0.169, -12.956], [6.59, 4.507, -12.882], [4.467, 2.389, -12.67], [2.097, 6.522, -11.749], [2.107, 2.199, -11.418], [6.624, 2.192, -10.946], [6.547, 8.447, -10.11], [2.133, 8.654, -10.079], [2.176, 4.451, -10.017], [6.63, 4.678, -9.986], [4.365, 8.697, -8.559], [8.7, 8.71, -8.526], [4.405, 4.4, -8.51], [0.02, 4.419, -8.435], [4.364, 6.561, -6.942], [4.371, 2.169, -7.004], [0.007, 6.586, -6.908], [-0.001, 2.172, -6.976], [6.555, 2.185, -5.408], [6.555, 6.555, -5.408], [2.185, 2.185, -5.408], [2.185, 6.555, -5.408], [6.555, 4.37, -3.863], [6.555, 0.0, -3.863], [2.185, 4.37, -3.863], [2.185, 0.0, -3.863], [0.0, 0.0, -2.318], [0.0, 4.37, -2.318], [4.37, 0.0, -2.318], [4.37, 4.37, -2.318], [0.0, 2.185, -0.772], [0.0, 6.555, -0.772], [4.37, 2.185, -0.772], [4.37, 6.555, -0.772], [2.185, 6.555, 0.772], [2.185, 2.185, 0.772], [6.555, 6.555, 0.772], [6.555, 2.185, 0.772], [2.185, 0.0, 2.318], [2.185, 4.37, 2.318], [6.555, 0.0, 2.318], [6.555, 4.37, 2.318], [4.37, 4.37, 3.863], [4.37, 0.0, 3.863], [0.0, 4.37, 3.863], [0.0, 0.0, 3.863], [4.37, 6.555, 5.408], [4.37, 2.185, 5.408], [0.0, 6.555, 5.408], [0.0, 2.185, 5.408], [6.531, 2.215, 6.979], [6.526, 6.597, 6.937], [2.212, 2.166, 6.972], [2.201, 6.525, 6.946], [2.534, 4.363, 8.461], [6.355, 4.443, 8.49], [6.504, 8.742, 8.513], [2.24, 8.687, 8.527], [0.06, 4.5, 9.423], [8.734, 0.038, 9.952], [4.393, 8.495, 10.177], [8.59, 2.436, 11.196], [6.196, 4.013, 11.239], [2.209, 4.4, 11.363], [0.142, 6.509, 11.386], [4.253, 2.12, 11.539], [4.621, 6.431, 12.071], [7.267, 5.548, 13.713], [5.548, 0.149, 13.739], [2.165, 7.166, 13.734], [6.56, 2.874, 13.887], [3.984, 3.841, 13.924], [0.426, 1.969, 13.938], [8.21, 8.126, 13.996], [2.998, 1.059, 14.022], [1.322, 4.57, 14.116], [0.371, 6.358, 15.923], [6.453, 7.212, 15.931], [4.778, 1.972, 15.933], [3.902, 8.037, 15.946], [8.245, 3.75, 15.96], [5.648, 4.673, 15.975], [7.346, 1.114, 15.977], [3.053, 5.529, 15.991], [2.168, 2.843, 16.01], [1.238, 0.192, 16.012], [5.633, 0.233, 18.095], [2.133, 7.223, 18.114], [7.394, 5.474, 18.093], [3.892, 3.722, 18.095], [0.397, 1.987, 18.097], [8.242, 8.098, 18.066], [4.768, 6.348, 18.114], [1.282, 4.609, 18.086], [6.51, 2.864, 18.092], [3.026, 1.086, 18.087], [7.392, 1.097, 20.172], [3.893, 8.103, 20.187], [0.396, 6.34, 20.177], [5.638, 4.602, 20.186], [2.147, 2.86, 20.191], [6.517, 7.22, 20.193], [3.032, 5.476, 20.192], [8.256, 3.724, 20.176], [4.772, 1.985, 20.169], [1.267, 0.229, 20.188], [5.638, 0.225, 22.253], [2.154, 7.217, 22.265], [7.386, 5.467, 22.272], [3.882, 3.728, 22.279], [0.407, 1.987, 22.258], [8.258, 8.102, 22.29], [4.774, 6.324, 22.306], [1.258, 4.595, 22.31], [6.518, 2.852, 22.246], [3.033, 1.105, 22.283]]}, "structure_relaxed_in_r2scan": {"lattice_angstrom": [[8.74, 0.0, 0.0], [0.0, 8.74, 0.0], [-2.584, -3.464, 41.912]], "species": ["Ga", "Ga", "Ga", "Ga", "Ga", "Ga", "Ga", "Ga", "Ga", "Ga", "Ga", "Ga", "Sc", "Sc", "Ga", "Ga", "Sc", "Sc", "Sc", "Sb", "Sb", "Sb", "Al", "Sc", "Sb", "Al", "Al", "Al", "Sb", "Sb", "Sb", "Sb", "Al", "Al", "Al", "Al", "Sb", "Sb", "Sb", "Sb", "Al", "Al", "Al", "Al", "Sb", "Sb", "Sb", "Sb", "Al", "Al", "Al", "Al", "Sb", "Sb", "Sb", "Sb", "Al", "Al", "Al", "Al", "Sb", "Sb", "Sb", "Sb", "Al", "Al", "Al", "Al", "Sb", "Sb", "Sb", "Sb", "Al", "Al", "Al", "Al", "Sb", "Sb", "Sb", "Sb", "Al", "Al", "Al", "Sb", "Al", "Sc", "Sb", "Sb", "Sb", "Sc", "Sc", "Sc", "Ga", "Sc", "Sc", "Ga", "Ga", "Ga", "Ga", "Ga", "Ga", "Ga", "Ga", "Ga", "Ga", "Ga", "Ga", "Ga", "Sc", "Sc", "Sc", "Sc", "Sc", "Ga", "Ga", "Ga", "Ga", "Ga", "Ga", "Ga", "Ga", "Ga", "Ga", "Ga", "Ga", "Ga", "Ga", "Ga", "Sc", "Sc", "Sc", "Sc", "Sc", "Ga", "Ga", "Ga", "Ga", "Ga"], "cartesian_positions_angstrom": [[6.512, 2.82, -17.543], [2.955, 1.057, -17.541], [3.842, 3.725, -17.523], [7.406, 5.487, -17.511], [1.246, 4.636, -17.517], [5.582, 0.154, -17.52], [0.377, 1.933, -17.504], [8.232, 8.014, -17.45], [2.062, 7.187, -17.47], [4.714, 6.315, -17.466], [5.672, 4.533, -15.622], [2.143, 2.824, -15.605], [4.725, 1.947, -15.506], [8.331, 3.751, -15.488], [3.769, 8.097, -15.512], [7.289, 1.016, -15.46], [6.503, 7.131, -15.357], [2.872, 5.493, -15.327], [1.135, 0.156, -15.32], [0.305, 6.294, -13.797], [4.586, 6.508, -12.949], [8.613, 2.147, -12.951], [6.094, 0.136, -12.923], [6.64, 4.514, -12.861], [4.506, 2.37, -12.675], [2.102, 6.531, -11.779], [2.123, 2.219, -11.43], [6.643, 2.204, -10.932], [6.575, 8.451, -10.103], [2.155, 8.662, -10.096], [2.195, 4.468, -10.025], [6.639, 4.686, -9.955], [4.378, 8.7, -8.561], [8.734, 8.707, -8.524], [4.41, 4.399, -8.499], [0.042, 4.404, -8.433], [4.365, 6.567, -6.937], [4.369, 2.167, -6.996], [0.01, 6.579, -6.909], [0.005, 2.165, -6.966], [6.555, 2.185, -5.408], [6.555, 6.555, -5.408], [2.185, 2.185, -5.408], [2.185, 6.555, -5.408], [6.555, 4.37, -3.863], [6.555, 0.0, -3.863], [2.185, 4.37, -3.863], [2.185, 0.0, -3.863], [0.0, 0.0, -2.318], [0.0, 4.37, -2.318], [4.37, 0.0, -2.318], [4.37, 4.37, -2.318], [0.0, 2.185, -0.772], [0.0, 6.555, -0.772], [4.37, 2.185, -0.772], [4.37, 6.555, -0.772], [2.185, 6.555, 0.772], [2.185, 2.185, 0.772], [6.555, 6.555, 0.772], [6.555, 2.185, 0.772], [2.185, 0.0, 2.318], [2.185, 4.37, 2.318], [6.555, 0.0, 2.318], [6.555, 4.37, 2.318], [4.37, 4.37, 3.863], [4.37, 0.0, 3.863], [0.0, 4.37, 3.863], [0.0, 0.0, 3.863], [4.37, 6.555, 5.408], [4.37, 2.185, 5.408], [0.0, 6.555, 5.408], [0.0, 2.185, 5.408], [6.534, 2.21, 6.99], [6.534, 6.585, 6.943], [2.212, 2.156, 6.972], [2.197, 6.522, 6.942], [2.545, 4.357, 8.445], [6.361, 4.435, 8.516], [6.501, 8.729, 8.522], [2.242, 8.676, 8.526], [0.076, 4.485, 9.426], [8.738, -0.002, 9.963], [4.385, 8.496, 10.182], [8.648, 2.404, 11.201], [6.258, 3.994, 11.292], [2.24, 4.405, 11.354], [0.128, 6.459, 11.416], [4.26, 2.151, 11.5], [4.59, 6.471, 12.093], [7.221, 5.596, 13.806], [5.551, 0.179, 13.827], [2.137, 7.16, 13.795], [6.581, 2.873, 13.855], [4.01, 3.825, 13.944], [0.417, 1.967, 13.999], [8.2, 8.155, 14.042], [2.977, 1.068, 14.021], [1.331, 4.557, 14.113], [0.37, 6.354, 15.925], [6.448, 7.239, 15.964], [4.786, 1.99, 15.942], [3.887, 8.05, 15.944], [8.222, 3.757, 15.949], [5.642, 4.664, 15.975], [7.351, 1.114, 16.006], [3.053, 5.525, 15.977], [2.186, 2.846, 16.008], [1.26, 0.191, 16.017], [5.63, 0.249, 18.101], [2.13, 7.231, 18.115], [7.387, 5.478, 18.104], [3.884, 3.725, 18.11], [0.397, 1.996, 18.116], [8.239, 8.103, 18.053], [4.758, 6.361, 18.163], [1.283, 4.617, 18.007], [6.504, 2.871, 18.07], [3.019, 1.092, 18.018], [7.385, 1.102, 20.184], [3.882, 8.114, 20.195], [0.39, 6.349, 20.179], [5.637, 4.609, 20.191], [2.144, 2.864, 20.198], [6.512, 7.234, 20.198], [3.009, 5.473, 20.186], [8.257, 3.742, 20.177], [4.759, 1.978, 20.177], [1.274, 0.243, 20.192], [5.635, 0.232, 22.272], [2.147, 7.222, 22.256], [7.377, 5.476, 22.271], [3.889, 3.739, 22.267], [0.4, 1.984, 22.262], [8.262, 8.113, 22.332], [4.766, 6.335, 22.304], [1.25, 4.594, 22.343], [6.517, 2.853, 22.201], [3.025, 1.12, 22.348]]}}], "notes_on_the_results": {"notes": ["in cell 1 the two interfaces together are rich in the semiconductor's anions, as the search could choose among a face's endings and add atoms; a real contact with fewer to draw on could have another barrier", "the search could add or remove atoms at the chemical potentials given, as if from a reservoir, and the interface energy includes what that gained; had the two crystals been their only source, with pure elements left over, the same cells would give 1.16 J/m², or less if those elements reacted in turn"]}, "run_times": ["structure search with the learned potential PET-MAD (138 atoms): 924 s on 16 vCPUs (AMD EPYC).", "r²SCAN relaxation in our DFT code (138 atoms): 105 s on 16 vCPUs (AMD EPYC).", "r²SCAN single point in our DFT code (138 atoms): 305 s on 60 vCPUs (AMD EPYC)."]}